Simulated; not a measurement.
{"formula": "Cs3Am2Cl8", "space_group": "P-1", "property": "magnetic ground state among collinear orders", "method": {"name": "r²SCAN+rVV10", "program": "dft", "known_error": "On compounds of Ce, Yb and the actinides in our tests, it told rightly whether a magnet has a net moment or is an antiferromagnet in 29 of 41, and gave moments to 30 of 43 that have no magnetic order."}, "notes": ["The moments are spins alone, and a site's is that within a sphere whose radius is about 0.4 of its atom's shortest bond.", "The values with spin–orbit coupling rest on a further run, with no atom moved and the spins started along c. All the others leave it out.", "The polarisation is averaged over about 0.1 eV.", "Nearly all the compounds of Am from which the hull is built are copies of like elements' compounds, so a missing competing phase is likelier than usual.", "A partly filled 5f shell has several states in r²SCAN, and a calculation can end in one that is up to 0.1 eV per atom above the lowest, with another gap and another ranking of the magnetic orders. In our tests, r²SCAN's volumes for metals with moments on americium ran from 4 to 15% too large. In our tests against measurement, r²SCAN bound trivalent americium too weakly, by about 0.8 eV for each Am atom, and tetravalent by 0.4. So it can make americium divalent where it really isn't.", "The moments on americium are the spins alone, without the orbital moment. In trivalent americium, the usual kind, the orbital moment cancels the spin, so americium may really have no moment.", "Without a U, r²SCAN+rVV10 can turn an insulating oxide or halide with moments into a metal.", "r²SCAN+rVV10 can give a metal moments that are too large, or that the real one lacks, and can choose the wrong order."], "caution": "Some of these results are doubtful; see the notes after them.", "structure": {"cell": {"a": 7.42, "b": 7.174, "c": 9.963, "alpha": 112.42, "beta": 91.63, "gamma": 109.46}, "sites": [["Cs", "1a", 0, 0, 0], ["Cs", "2i", 0.3983, 0.7586, 0.1741], ["Am", "2i", 0.2477, 0.484, 0.6071], ["Cl", "2i", 0.0614, 0.7744, 0.6365], ["Cl", "2i", 0.0864, 0.3504, 0.8158], ["Cl", "2i", 0.4735, 0.2396, 0.4976], ["Cl", "2i", 0.5397, 0.7449, 0.8517]], "relaxed_in": "r²SCAN+rVV10", "starting_structure": "a guess, made by putting other elements into another crystal's structure, with its cell estimated from like compounds, by learned potentials and a fit to DFT's volumes"}, "values": {"magnetic_order": "ferromagnetic", "kind_of_order_is_decided_in_this_method": false, "net_moment_μB_per_formula_unit": 13.0, "magnetisation_T": 0.33, "site_moments_μB": {"Am": 6.13}, "spin_polarisation_at_fermi_level_percent": 100, "whole_band_gap_of_the_insulating_spin_eV": 5.49, "with_spin_orbit": {"sizes_of_spin_moments_μB": {"Am": 5.96}, "net_spin_moment_μB_per_formula_unit": 12.7}, "without_it_on_the_same_k_points": {"sizes_of_spin_moments_μB": {"Am": 6.13}, "net_spin_moment_μB_per_formula_unit": 13.0}, "list_of_orders": [{"order": "parallel spins", "energy_meV_per_magnetic_atom": 0}, {"order": "spins opposed in none of the Am–Am pairs at 4.31 Å, none at 4.34 Å, none at 6.13 Å and all at 8.11 Å", "energy_meV_per_magnetic_atom": 0.1}, {"order": "spins opposed in none of the Am–Am pairs at 4.31 Å, none at 4.34 Å, all at 6.13 Å and none at 8.11 Å", "energy_meV_per_magnetic_atom": 0.2}, {"order": "spins opposed in none of the Am–Am pairs at 4.31 Å, none at 4.34 Å, all at 6.13 Å and all at 8.11 Å", "energy_meV_per_magnetic_atom": 0.2}, {"order": "spins opposed in all of the Am–Am pairs at 4.31 Å, none at 4.34 Å, all at 6.13 Å and all at 8.11 Å", "energy_meV_per_magnetic_atom": 7.0}]}, "ground_state": {"method": "r²SCAN+rVV10", "program": "dft", "energy_above_hull_meV_per_atom": 35}, "notes_on_the_results": {"notes": ["By their coarse meshes of k-points, the list's energies can be several meV off.", "The crystal's relaxation moved far from the starting structure.", "The magnetic order is undecided, since the lowest states are too close to rank with confidence. One of them has opposed spins and no net moment, and the values are for another.", "This is the lowest state found from 21 collinear starts. The list's distances and energies, per Am, are from rougher runs with fewer k-points, on the structure relaxed from parallel spins. With the full k-points, and relaxed only where that promised a gain, the best other state lies 0.1 meV per Am higher. The list leaves out further states, from +6.4 up.", "It is a half-metal, with its gap in the minority spin. DFT can miss strong correlation in the 5f bands of americium, so the real states at the Fermi level may be quite different.", "Spin–orbit coupling takes the ground state's density of states at the Fermi level from 0.57 to 0.69 per eV per atom."]}}